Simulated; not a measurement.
{"formula": "Y3MnAu5", "space_group": "R-3", "property": "plasma frequency and Fermi velocity", "method": {"name": "r²SCAN", "program": "The DFT code and BoltzTraP2 26.3.1", "known_error": "In our tests on 28 metals, its plasma frequencies missed the measured ones by 13% in the median and were mostly too high, most of all in the magnets Fe and FeSn, at 1.7 and 2.6 times the measured."}, "notes": ["BoltzTraP2 interpolated the bands from 2924 irreducible k-points. The sums over the Fermi surface are at 300 K, without spin–orbit coupling. The plasma frequency is Drude's, unscreened. All electrons are taken to have one mean free path λ, which isn't calculated. Correlations that make electrons heavier are left out.", "These are the figures of the magnetic order that is given, and can change much with that order.", "The remaining notes are on the crystal's structure and ground state.", "r²SCAN can give a metal moments that are too large, or that the real one lacks, and can choose the wrong order."], "caution": "Some of these results are doubtful; see the notes after them.", "structure": {"cell": {"a": 8.513, "c": 18.156}, "sites": [["Y", "18f", 0.0104, 0.289, 0.0987], ["Mn", "6c", 0, 0, 0.3462], ["Au", "3a", 0, 0, 0], ["Au", "3b", 0, 0, 0.5], ["Au", "6c", 0, 0, 0.1992], ["Au", "18f", 0.004, 0.3863, 0.9367]], "relaxed_in": "r²SCAN", "starting_structure": "a measured one from the Crystallography Open Database"}, "values": {"plasma_frequency_eV": 1.9, "rms_fermi_velocity_1e5_m_per_s": 2.33, "resistivity_times_mean_free_path_1e-16_ohm_m2": 34.6, "lowest_plasma_frequency_eV": 1.77, "highest_plasma_frequency_eV": 2.14, "resistivity_times_mean_free_path_along_best_axis_1e-16_ohm_m2": 29.2, "resistivity_times_mean_free_path_along_worst_axis_1e-16_ohm_m2": 38.1}, "ground_state": {"method": "r²SCAN", "program": "dft", "energy_above_hull_meV_per_atom": 16, "magnetic_order": "antiferromagnetic", "kind_of_order_is_decided_in_this_method": false}, "notes_on_the_results": {"notes": ["The plasma frequency is 1.77 eV in the ab plane and 2.14 along c, with a root mean square of 1.90.", "The resistivity times λ is 38.1 × 10⁻¹⁶ Ω m² in the ab plane and 29.2 along c, with a harmonic mean of 34.6.", "These figures aren't quite converged: between the two densest k-meshes that were used, the lowest, the middle and the highest plasma frequency differ by 0.06, 0.06 and 0.06 eV, and their root mean square by 3%.", "The remaining notes are on the crystal's structure and ground state.", "The magnetic order is undecided, since the lowest states are too close to rank with confidence."]}, "run_times": {"this_property": ["r²SCAN single point with band energies, 30 runs (36 atoms, 200 k-points, spin-polarised): from 98 s (bands at 20 k-points) to 8.7 min (bands at 266 k-points) on 16 vCPUs (AMD EPYC), summing to 2.5 h.", "BoltzTraP2, band interpolation and Boltzmann transport, 6 runs (36 atoms, 26 bands): from 3 s (148 irreducible k-points) to 49 s (2,924 irreducible k-points) on 4 vCPUs (AMD EPYC), summing to 73 s.", "Together these used 40 vCPU-hours."]}}